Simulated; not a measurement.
{"formula": "LaYSb", "space_group": "I4/mmm", "property": "optical response and colour of a metal", "method": {"name": "r²SCAN+rVV10", "program": "dft", "known_error": "In our tests on 21 metals, its reflectance near 633 nm missed the measured one by 4 percentage points in the median, but by 19 to 28 in copper, TiN and AuAl₂, and in an earlier test by 38 in VN."}, "notes": ["The spectrum is that of independent particles, without local fields or spin–orbit coupling. The free electrons' damping isn't calculated, but taken as 0.1 eV. The transitions between bands are smeared by 0.1 eV, and their lifetimes, which would smooth peaks and dips, are left out.", "A reflectance is a flat surface's at normal incidence, and the colour is that of its mirror reflection in daylight. They and ε are means over polarisations. The film is free-standing and has that mean ε, and the sunlight is AM1.5G. The sphere is far smaller than the wavelength, and a value for a range is a mean over photon energy. The dip is the lowest clear local minimum from 390 to 750 nm, and its place is only rough.", "These are the figures of the magnetic order that is given, and can change much with that order. The plasma energy and colour can be far off if the moments are false. r²SCAN+rVV10 misplaces the f levels of La, so the transitions from or to them are unreliable.", "The lowest plasmon is taken as the first energy at which ε₁ rises through zero with an ε₂ under 2, or under 5 if that zero is sharp. The strongest peak of energy loss can lie far higher. Over 8 eV ε₁ often grazes zero, so the plasmon can be many eV wide, and another zero could have counted. Its energy hasn't been tested against measurement.", "The remaining notes are on the crystal's structure and ground state.", "r²SCAN+rVV10 can give a metal moments that are too large, or that the real one lacks, and can choose the wrong order."], "structure": {"cell": {"a": 4.608, "c": 17.597}, "sites": [["La", "4e", 0, 0, 0.1789], ["Y", "4c", 0, 0.5, 0], ["Sb", "4e", 0, 0, 0.3714]], "relaxed_in": "r²SCAN+rVV10", "starting_structure": "a guess, made by putting other elements into another crystal's structure, and relaxing or resizing it with learned potentials"}, "values": {"unscreened_plasma_energy_of_free_electrons_eV": 2.68, "least_unscreened_plasma_energy_over_polarisations_eV": 1.75, "polarisation_of_plasmon_and_onset": "across c", "lowest_plasmon_eV": 13.34, "interband_onset_eV": null, "reflectance_percent": {"450 nm": 39, "550 nm": 34, "633 nm": 33, "650 nm": 35}, "permittivity_at_633_nm": {"ε1": 3.9, "ε2": 8.2}, "dip_in_reflectance": {"wavelength_nm": 610, "reflectance_percent": 32}, "interband_ε2": {"0.5 eV": 26, "0.75 eV": 24, "1 eV": 19, "1.25 eV": 16, "1.5 eV": 13, "2 eV": 7.9, "3 eV": 12, "5 eV": 6.7}, "colour_CIELAB": {"L*": 65, "a*": 2, "b*": -6, "C*": 6}, "sunlight_absorbed_by_an_opaque_piece_percent": 57, "daylight_through_a_10_nm_film_percent": 44, "width_of_hyperbolic_range_eV": 0.0, "absorption_of_a_small_sphere_in_water_um2_per_um3": {"400 to 700 nm": 15, "700 to 1350 nm": 9.0}, "mean_interband_ε2_from_800_to_2500_nm": 19}, "ground_state": {"method": "r²SCAN+rVV10", "program": "dft", "energy_above_hull_meV_per_atom": 2, "magnetic_order": "ferromagnetic"}, "notes_on_the_results": {"notes": ["The free electrons' plasma energy is 2.68 eV (3.0 across c and 1.8 along c). The plasmon is given for light polarised across c, where the crystal conducts best. That polarisation's ε₁ first rises through zero at 1.09 eV, but with an ε₂ of 15 that is too damped to count as a plasmon. The lowest zero that is sharp, or has little loss, is the plasmon at 13.34 eV.", "Up to 8 eV, the mean ε₂ of the transitions between bands has local peaks of 12 at 2.9 eV and 9.3 at 5.7 eV. For light polarised across c, the ε₂ of the transitions between bands is already over 1 at 0.3 eV, the lowest energy that is looked at, so no onset is given. A clear window, in which it stays under 1 just above the plasmon, is looked for only where the plasmon lies under 5 eV.", "At 633 nm, depending on the polarisation, it reflects 32% across c and 35% along c, a contrast of 3 points.", "Between 0.5 and 5 eV, a small sphere of it in water absorbs with its most prominent peak at 1.88 eV, where its cross-section for each volume is 14 μm² per μm³ and ε is 1.6 + 10i for the polarisation that absorbs most. By 5 eV that cross-section has risen further, to 56. The sphere's plasmon needs ε₁ near −3.5 and a small ε₂.", "From 0.3 eV, the lowest energy that is looked at, to 1.08 eV, ε₁ is negative for one polarisation and positive for another, and that is the widest of several such stretches. But to count as hyperbolic it has to be larger in size than ε₂ in both, and no such range is 0.05 eV wide. Within that stretch it comes nearest at 0.53 eV, where ε is −17 + 30i across c and 15 + 28i along c."]}, "run_times": {"this_property": ["r²SCAN+rVV10 single point with independent-particle optics (6 atoms, 512 k-points, 125 bands, k·p interpolation between the k-points, spin-polarised): 2.6 min on 4 vCPUs (AMD EPYC)."]}}